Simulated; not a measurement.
{"formula": "Sr2HgBi2", "space_group": "Cmc2_1", "property": "relaxed structure and formation energy", "method": {"name": "r²SCAN+rVV10", "program": "dft"}, "notes": ["A learned potential took the relaxation's first steps, and DFT finished it. No distortion of lower symmetry was looked for, except any that an order of spins or orbitals brings, so the crystal may be unstable against one.", "The values with spin–orbit coupling rest on a further run, with no atom moved. All the others leave it out.", "The hull is built from a list of measured and predicted phases of these elements, in the same method. Most of those were relaxed by a learned potential and then loosely by DFT, which in a few left the potential's cell as it was.", "Without spin–orbit coupling, which lowers free atoms of Tl, Pb, Bi and Po, the cohesive energy is too high.", "A label such as Sr1 counts that element's sites, in the structure's order.", "Our list of phases has no other structure of this formula, so none was compared."], "caution": "Some of these results are doubtful; see the notes after them.", "structure": {"cell": {"a": 4.871, "b": 18.165, "c": 7.813}, "sites": [["Sr", "4a", 0, 0.0197, 0], ["Sr", "4a", 0, 0.2038, 0.3303], ["Hg", "4a", 0, 0.4089, 0.1667], ["Bi", "4a", 0, 0.1728, 0.77], ["Bi", "4a", 0, 0.4273, 0.7773]], "relaxed_in": "r²SCAN+rVV10", "before_relaxation": {"source": "a calculated one, made by putting other elements into a structure from the Materials Project or the Crystallography Open Database and relaxing it with the learned potential PET-OMat", "space_group": "Cmc2_1", "cell": {"a": 4.964, "b": 18.233, "c": 8.052}, "sites": [["Sr", "4a", 0, 0.0198, 0], ["Sr", "4a", 0, 0.2049, 0.3424], ["Hg", "4a", 0, 0.4089, 0.1598], ["Bi", "4a", 0, 0.1725, 0.768], ["Bi", "4a", 0, 0.4258, 0.7749]]}}, "values": {"formation_energy_eV_per_atom": -0.836, "energy_above_hull_meV_per_atom": 11, "cohesive_energy_eV_per_atom": 2.78, "band_gap_eV": 0.0, "states_at_fermi_level_per_eV_per_atom": 0.004, "unenhanced_sommerfeld_coefficient_mJ_per_K2_per_mol_of_atoms": 0.009, "density_g_per_cm3": 7.63, "volume_Å3_per_atom": 34.56, "magnetic_order": "none", "formation_energy_with_spin_orbit_eV_per_atom": -0.844, "band_gap_with_spin_orbit_eV": 0.0, "states_at_fermi_level_with_spin_orbit_per_eV_per_atom": 0.03, "dimensions_of_bonding": 3, "is_polar": true, "nearest_neighbours_Å": {"Hg–Bi": 2.96, "Sr–Bi": 3.31}, "neighbours": {"Sr1": "5 Bi (1 at 3.31, 2 at 3.40 and 2 at 3.43 Å), 4 Hg (2 at 3.42 and 2 at 3.79 Å) and 2 Sr at 3.97 Å [1 more Bi at 4.08 Å]", "Sr2": "5 Bi (2 at 3.34, 2 at 3.43 and 1 at 3.48 Å) and 1 Hg at 3.94 Å", "Hg": "4 Bi (2 at 2.96, 1 at 3.06 and 1 at 3.10 Å) and 5 Sr (2 at 3.42, 2 at 3.79 and 1 at 3.94 Å)", "Bi1": "2 Hg at 2.96 Å (111° apart) and 4 Sr (1 at 3.31, 2 at 3.34 and 1 at 3.48 Å) [1 more Sr at 4.08 Å]", "Bi2": "2 Hg at 3.06 and 3.10 Å and 6 Sr (2 at 3.40 and 4 at 3.43 Å)"}, "lowest_mixture_of_other_formulas": [{"formula": "Sr9Hg4Bi9", "space_group": "Pbam", "share_of_atoms": 0.903, "formation_energy_eV_per_atom": -0.865, "structure_is_by_analogy": true}, {"formula": "Sr3Hg3Bi4", "space_group": "I-43d", "share_of_atoms": 0.051, "formation_energy_eV_per_atom": -0.653, "structure_is_from": "Alexandria"}, {"formula": "Sr3Hg4Bi2", "space_group": "C2/m", "share_of_atoms": 0.046, "formation_energy_eV_per_atom": -0.699, "structure_is_from": "OQMD"}], "energy_above_that_mixture_meV_per_atom": 11}, "notes_on_the_results": {"notes": ["The states at the Fermi level are averaged over about 0.1 eV. The mesh of k-points doesn't resolve so few, so they and the Sommerfeld coefficient are only rough.", "The formation energy is relative to fcc Sr (ferromagnetic in r²SCAN+rVV10, unlike the real metal; the moments lower that metal by about 8 meV per Sr atom), solid Hg and rhombohedral Bi.", "The relaxed crystal is itself among the listed phases, one from OQMD.", "No moments survive from a start with parallel spins.", "Any gap is under 0.05 eV, as the valence and conduction bands touch or nearly do. They are at most 0.03 eV apart.", "With spin–orbit coupling it has no gap, as the valence and conduction bands overlap by at least 0.16 eV.", "Its bands, in r²SCAN+rVV10, touch or overlap only slightly, and that functional can close a real gap."], "on_the_method": {"known_error": "On compounds with a large volume per atom in our tests, it missed measured formation enthalpies by 0.06 eV per atom and volumes by 1.7% on average. Its competing phases and elements may have used any of our builds. Put on one zero, their energies agreed within 0.13 meV per atom in nine of ten, but about one magnetic run in fifty ended in another state."}}, "run_times": {"relaxation_and_ground_state": ["The learned potential PET-MAD, first guess at the structure, which DFT may not use (10 atoms): 9 s on 4 vCPUs (AMD EPYC).", "r²SCAN+rVV10 single point, 2 runs (10 atoms): 32 s (135 k-points, light settings) and 60 s (36 k-points, spin-polarised) on 4 vCPUs (Intel Xeon).", "r²SCAN+rVV10 single point, 2 runs (10 atoms): 12 s (135 k-points, spin-polarised, light settings) and 16 s (320 k-points) on 16 vCPUs (Intel Xeon).", "r²SCAN+rVV10 relaxation (10 atoms, 144 k-points, 7 steps): 53 s on 16 vCPUs (Intel Xeon).", "r²SCAN+rVV10 single point with band energies, 4 runs (10 atoms, 160 k-points): from 16 s (bands at 9 k-points) to 42 s (bands at 418 k-points) on 16 vCPUs, summing to 1.9 min.", "r²SCAN+rVV10 single point with density of states (10 atoms, 48 k-points, 384-point k-mesh for the density of states): 29 s on 16 vCPUs (Intel Xeon).", "r²SCAN+rVV10+SOC single point with density of states (10 atoms, 48 k-points, 384-point k-mesh for the density of states): 55 s on 16 vCPUs (Intel Xeon).", "r²SCAN+rVV10+SOC single point with band energies (10 atoms, 48 k-points, bands at 12 k-points): 23 s on 16 vCPUs (Intel Xeon).", "Together these used 86 vCPU-minutes."]}}